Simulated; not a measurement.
{"formula": "BaSrZn2F8", "space_group": "I-4", "property": "orbital make-up of the electronic states", "method": {"name": "r²SCAN, with Löwdin's projections of the states", "program": "our DFT code", "known_error": "In our tests on 61 crystals, our DFT code and VASP agreed within 0.05 eV on a centre and 1 point on a share nine times in ten, but another choice of orbitals often changes a share by 10 to 60% of itself, and typically moves a centre by 0.1 eV, or by 0.3 for an early metal's d and 0.7 for a metal's p."}, "notes": ["Our DFT code projects the states on free atoms' orbitals, made orthogonal by Löwdin's method, and our own script averages over energy, so counts and shares are approximate.", "A shell's centre is the mean energy of the middle 80% of its filled states, over all its element's atoms, and its marks are the means around their 10% and 90% points. Its count includes its share of the bonds, so a formally empty shell has one too.", "What a shell has below the lowest energy that is counted, as in the 2s bands of N, O and F, is left out, so its count can be short.", "In our tests against measurement (in arXiv:1505.05245 and arXiv:2007.11150), r²SCAN put the d states of Zn and Cd 1.6 to 3.2 eV too high.", "Energies are from the valence-band top, and states are counted down to −12 eV, or −17 for Ba 5p and Zn 3d. A shell may have gaps between its marks, so its centre is a mean and needn't be a level. Weight in a distant band can pull a mark far out, and the centre too.", "The shares of the highest filled and the lowest empty state are means over any states that are degenerate with them. Those within 0.3 eV can differ, since a flatter band nearby can outweigh that state.", "The empty d shells of Ba and Sr are projected on for the shares, and not for the counts.", "The d shells of Ba and Sr are wide enough to take in part of the neighbours' states, so their weight in the filled states can be too high.", "These states are calculated without spin–orbit coupling, which would split Ba 5p.", "The remaining notes are on the crystal's structure and ground state.", "The gap of a halide in r²SCAN is typically 25 to 35% too narrow, by our tests."], "caution": "Some of these results are doubtful; see the notes after them.", "values": {"filled_shells": {"Ba 5p": {"electrons_per_atom": 5.9, "centre_eV": -8.6, "lower_mark_eV": -8.6, "upper_mark_eV": -6.8}, "Zn 3d": {"electrons_per_atom": 9.9, "centre_eV": -2.6, "lower_mark_eV": -3.8, "upper_mark_eV": -0.5}, "F 2p": {"electrons_per_atom": 5.8, "centre_eV": -1.76, "lower_mark_eV": -3.7, "upper_mark_eV": -0.5}}, "shares_within_0.3_eV_of_the_valence_band_top_percent": {"F 2p": 63, "Zn 3d": 35, "the rest": 2}, "shares_within_0.3_eV_of_the_conduction_band_bottom_percent": {"F 2p": 6, "the rest": 93}, "shares_of_the_highest_filled_state_percent": {"F 2p": 65, "Zn 3d": 32, "the rest": 3}, "shares_of_the_lowest_empty_state_percent": {"F 2p": 5, "the rest": 95}}, "structure": {"cell": {"a": 5.549, "c": 12.07}, "sites": [["Ba", "2a", 0, 0, 0], ["Sr", "2c", 0, 0.5, 0.25], ["Zn", "2b", 0, 0, 0.5], ["Zn", "2d", 0, 0.5, 0.75], ["F", "8g", 0.1422, 0.2528, 0.4136], ["F", "8g", 0.1651, 0.751, 0.828]], "relaxed_in": "r²SCAN", "starting_structure": "a calculated one from the Alexandria database"}, "ground_state": {"method": "r²SCAN", "program": "our DFT code", "energy_above_hull_meV_per_atom": 45, "magnetic_order": "none"}, "notes_on_the_results": {"notes": ["The highest energy at which Ba 5p holds most of the states is −8.56 eV, and the next band begins 4.60 eV above that.", "The rest of the states lies in shells that aren't named, such as most elements' outer s, or in no orbital, as between the atoms. At the conduction-band bottom it is so large that the named shells are a poor description. Most metals' empty p shells aren't projected on, so their neighbours' counts and shares take in part of that weight."]}, "run_times": {"this_property": ["Our DFT code, r²SCAN single point with density of states, 2 runs (12 atoms, 5×5×5 k-mesh, 11×11×11 k-mesh for the density of states): 19 to 20 s each on 16 vCPUs (AMD EPYC).", "Of these, the runs added for the analysis of the shells (methods run: r²SCAN) used 5.1 vCPU-minutes.", "Of these, the runs added for the analysis of the band edges (methods run: r²SCAN) used 5.3 vCPU-minutes.", "A calculation may also rest on runs that weren't added for it."]}}